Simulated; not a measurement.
{"formula": "Y2AuGa3", "space_group": "P3m1", "property": "electric field gradients and quadrupole couplings", "method": {"name": "r²SCAN", "program": "dft", "known_error": "These runs use's own PAW data, which differ from the ground state's."}, "notes": ["The gradients are for atoms at rest. Vzz is the tensor's principal value of largest size. A coupling is the size of eQVzz/h, for the isotope's tabulated quadrupole moment Q (Stone, IAEA, INDC(NDS)-0833, 2021). A site's number counts its element's sites in the structure's order.", "Spin–orbit coupling is left out, which can move the gradients at and beside Au. In our tests it moved some heavy elements' by next to nothing, and Bi's in Bi₂Se₃ by over half."], "structure": {"cell": {"a": 4.442, "c": 7.285}, "sites": [["Y", "1a", 0, 0, 0], ["Y", "1a", 0, 0, 0.4779], ["Au", "1b", "1/3", "2/3", 0.2042], ["Ga", "1b", "1/3", "2/3", 0.7827], ["Ga", "1c", "2/3", "1/3", 0.2685], ["Ga", "1c", "2/3", "1/3", 0.6891]], "relaxed_in": "r²SCAN", "starting_structure": "a calculated one, made by putting other elements into a structure from the Materials Project or the Crystallography Open Database and relaxing it with the learned potential PET-OMat"}, "values": {"sites": {"Y1": {"Vzz_1e21_V_per_m2": -0.4, "asymmetry": 0.0}, "Y2": {"Vzz_1e21_V_per_m2": -1.58, "asymmetry": 0.0}, "Au": {"Vzz_1e21_V_per_m2": 25.0, "asymmetry": 0.0, "Vzz_axis": "along c", "isotope": "197Au", "quadrupole_coupling_size_MHz": 330, "highest_NQR_line_MHz": 165}, "Ga1": {"Vzz_1e21_V_per_m2": 1.13, "asymmetry": 0.0, "isotope": "69Ga", "quadrupole_coupling_size_MHz": 4.69, "highest_NQR_line_MHz": 2.35}, "Ga2": {"Vzz_1e21_V_per_m2": 11.2, "asymmetry": 0.0, "isotope": "69Ga", "quadrupole_coupling_size_MHz": 46.3, "highest_NQR_line_MHz": 23.1}, "Ga3": {"Vzz_1e21_V_per_m2": 1.66, "asymmetry": 0.0, "isotope": "69Ga", "quadrupole_coupling_size_MHz": 6.88, "highest_NQR_line_MHz": 3.44}}}, "ground_state": {"method": "r²SCAN", "program": "dft", "energy_above_hull_meV_per_atom": 29, "magnetic_order": "none"}, "notes_on_the_results": {"notes": ["By Löwdin's projections in the DFT code, Au's d orbitals hold 9.51 electrons, and dxy + dx²−y² − (dxz + dyz)/2 − dz² is −0.07, with z along the axis of Vzz. These counts move charge from anions to cations, so they compare only between sites with like neighbours, and to about 0.03 electron. A positive imbalance makes Vzz more positive, but uneven p orbitals, which aren't counted, often outweigh it.", "The gradient at Au is less sure than the known error says. Those of linear gold(I) were 11 to 38% too small, and those of square-planar gold(III) up to 1.9 mm/s off, most of all where the measured one is near zero.", "At Y1, Y2, Ga1, Ga2 and Ga3, a coarser mesh of k-points may change the gradient by up to a quarter, or by 0.04 × 10²¹ V/m² where it is small."]}, "run_times": {"this_property": ["r²SCAN single point with electric field gradients (6 atoms, 3,600 k-points): 2.0 min on 4 vCPUs (Intel Xeon).", "r²SCAN single point with electric field gradients on a coarser k-mesh as a check (6 atoms, 1,764 k-points): 74 s on 4 vCPUs (Intel Xeon).", "r²SCAN single point (6 atoms, 847 k-points): 26 s on 4 vCPUs (AMD EPYC).", "Together these used 15 vCPU-minutes."]}}